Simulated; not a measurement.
{"series": "Splitting the dimer of M(NH2)2, in the gas", "what_changes": "the central atom, M", "about": "These values are gathered from the members' own records, and the series may have further members that aren't given here. A pair of members is compared in the methods that have both. The methods disagree on it if two put it in opposite orders, each by more than any stated margin, and it's otherwise too close to tell if one is within that margin. Signs are counted likewise. A percentage is null where the mean size is within the margin. Agreement between methods doesn't show that they're right.", "quantities": [{"quantity": "the reaction's enthalpy at 298 K, in kJ/mol", "methods_and_checks": ["Single points, in Gaussian bases, on PBE0-D3(BJ) structures, with shared vibrational and spin–orbit terms. CCSD(T) is in a triple-zeta basis, with MP2's correction to quadruple zeta. A member may never have been made. The check that follows covers only the members that are marked as within it. On 20 measured enthalpies of splitting dimers (halides of Li, Na, K, Al, Ga, In, Sn and Fe, and Al2Me6), ωB97M-V is off by a mean of 5 kJ/mol (3.1%), and passes the marks that were set beforehand."], "members": [{"member": "Be(NH2)2", "note": "The dimer is bridged by 2 NH2.", "ωB97M-V": 198.1, "PBE0-D3(BJ)": 211.7, "r²SCAN-D4": 206.8, "ωB97M(2)": 202.7, "CCSD(T)": 205.4}, {"member": "Mg(NH2)2", "note": "The dimer is bridged by 2 NH2.", "ωB97M-V": 252.1, "PBE0-D3(BJ)": 259.4, "r²SCAN-D4": 260.8, "ωB97M(2)": 255.6, "CCSD(T)": 260.9}, {"member": "Ca(NH2)2", "note": "The dimer is bridged by 3 NH2.", "ωB97M-V": 295.1, "PBE0-D3(BJ)": 293.0, "r²SCAN-D4": 292.6, "ωB97M(2)": 304.4, "CCSD(T)": 316.1}, {"member": "Sr(NH2)2", "note": "The dimer is bridged by 3 NH2.", "ωB97M-V": 285.5, "PBE0-D3(BJ)": 277.7, "r²SCAN-D4": 277.1, "ωB97M(2)": 291.8, "CCSD(T)": 303.8}, {"member": "Zn(NH2)2", "note": "The dimer is bridged by 2 NH2.", "ωB97M-V": 137.5, "PBE0-D3(BJ)": 137.9, "r²SCAN-D4": 136.8, "ωB97M(2)": 141.3, "CCSD(T)": 151.0}, {"member": "Cd(NH2)2", "note": "The dimer is bridged by 2 NH2.", "ωB97M-V": 127.1, "PBE0-D3(BJ)": 117.9, "r²SCAN-D4": 118.3, "ωB97M(2)": 126.1, "CCSD(T)": 123.0}, {"member": "Ge(NH2)2", "note": "The dimer is bridged by 2 NH2.", "ωB97M-V": 73.8, "PBE0-D3(BJ)": 82.5, "r²SCAN-D4": 79.9, "ωB97M(2)": 76.5, "CCSD(T)": 79.2}, {"member": "Sn(NH2)2", "note": "The dimer is bridged by 2 NH2.", "ωB97M-V": 137.4, "PBE0-D3(BJ)": 139.9, "r²SCAN-D4": 140.8, "ωB97M(2)": 139.3, "CCSD(T)": 142.5}, {"member": "Pb(NH2)2", "note": "The dimer is bridged by 2 NH2.", "ωB97M-V": 147.0, "PBE0-D3(BJ)": 150.1, "r²SCAN-D4": 152.4, "ωB97M(2)": 150.2, "CCSD(T)": 154.3}], "agreement": {"margin": 4.0, "all methods": {"on_each_member's_sign": {"agree": 9, "disagree": 0}, "on_each_pair's_order": {"agree": 34, "disagree": 0, "too_close_to_tell": 2}}, "PBE0-D3(BJ) against ωB97M-V": {"on_each_member's_sign": {"agree": 9, "disagree": 0}, "on_each_pair's_order": {"agree": 35, "disagree": 0, "too_close_to_tell": 1}, "mean_difference": 1.83, "mean_absolute_difference_as_percent_of_the_mean_size": 3.3, "mean_absolute_difference_in_changes_between_members_as_percent_of_their_mean_size": 9.8}, "r²SCAN-D4 against ωB97M-V": {"on_each_member's_sign": {"agree": 9, "disagree": 0}, "on_each_pair's_order": {"agree": 35, "disagree": 0, "too_close_to_tell": 1}, "mean_difference": 1.32, "mean_absolute_difference_as_percent_of_the_mean_size": 3.2, "mean_absolute_difference_in_changes_between_members_as_percent_of_their_mean_size": 8.8}, "ωB97M(2) against ωB97M-V": {"on_each_member's_sign": {"agree": 9, "disagree": 0}, "on_each_pair's_order": {"agree": 35, "disagree": 0, "too_close_to_tell": 1}, "mean_difference": 3.81, "mean_absolute_difference_as_percent_of_the_mean_size": 2.2, "mean_absolute_difference_in_changes_between_members_as_percent_of_their_mean_size": 3.6}, "CCSD(T) against ωB97M-V": {"on_each_member's_sign": {"agree": 9, "disagree": 0}, "on_each_pair's_order": {"agree": 34, "disagree": 0, "too_close_to_tell": 2}, "mean_difference": 9.18, "mean_absolute_difference_as_percent_of_the_mean_size": 5.5, "mean_absolute_difference_in_changes_between_members_as_percent_of_their_mean_size": 9.6}}}]}